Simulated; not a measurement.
{"formula": "ZnTe2O5", "space_group": "Pbcn", "property": "band gap", "method": {"name": "HSE06, without phonons or spin–orbit coupling, but for the values that name the coupling", "program": "dft", "known_error": "In our tests on 150 semiconductors to which it gave 1 to 4 eV, HSE06 missed the measured gap by 0.3 eV on average, and was up to about 1 eV too narrow in ionic ones."}, "notes": ["The change that spin–orbit coupling makes to the gap is from HSE06 made self-consistent with it."], "caution": "The crystal's structure or ground state is in some doubt; see the notes after the results.", "structure": {"cell": {"a": 7.275, "b": 10.751, "c": 5.993}, "sites": [["Zn", "4c", 0, 0.0569, 0.25], ["Te", "8d", 0.1337, 0.3456, 0.0086], ["O", "4c", 0, 0.4377, 0.25], ["O", "8d", 0.1486, 0.0648, 0.5468], ["O", "8d", 0.193, 0.2073, 0.1849]], "relaxed_in": "r²SCAN", "starting_structure": "a calculated one from the Alexandria database"}, "values": {"band_gap_eV": 3.34, "gap_type": "direct", "valence_top_at": "Γ", "conduction_bottom_at": "Γ", "least_direct_gap_eV": 3.34, "band_gap_with_spin_orbit_eV": 3.3, "least_direct_gap_with_spin_orbit_eV": 3.3}, "ground_state": {"method": "r²SCAN", "program": "dft", "energy_above_hull_meV_per_atom": 25, "band_gap_eV": 2.72, "band_gap_with_spin_orbit_eV": 2.67, "magnetic_order": "none"}, "notes_on_the_results": {"notes": ["The remaining notes are on the crystal's structure and ground state.", "Another structure of this formula, one from the Materials Project in space group Pnma, lies 8 meV per atom below the crystal."]}, "run_times": {"this_property": ["HSE06 single point with band energies (32 atoms, 24 k-points, bands at 4 k-points): 39 s on 16 vCPUs (Intel Xeon).", "HSE06 single point (32 atoms, 8 k-points): 16 s on 16 vCPUs (Intel Xeon).", "HSE06+SOC single point (32 atoms, 8 k-points): 1.9 min on 32 vCPUs (Intel Xeon).", "Together these used 76 vCPU-minutes."]}}